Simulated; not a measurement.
{"formula": "Y6PtS5", "space_group": "C2/m", "property": "orbital make-up of the electronic states", "method": {"name": "r²SCAN, with Löwdin's projections of the states", "program": "our DFT code", "known_error": "In our tests on 61 crystals, our DFT code and VASP agreed within 0.05 eV on a centre and 1 point on a share nine times in ten, but another choice of orbitals often changes a share by 10 to 60% of itself, and typically moves a centre by 0.1 eV, or by 0.3 for an early metal's d and 0.7 for a metal's p."}, "notes": ["Our DFT code projects the states on free atoms' orbitals, made orthogonal by Löwdin's method, and our own script averages over energy, so counts and shares are approximate.", "A shell's centre is the mean energy of the middle 80% of its filled states, over all its element's atoms, and its marks are the means around their 10% and 90% points. Its count includes its share of the bonds, so a formally empty shell has one too.", "Energies are from the Fermi level, and states are counted down to −12 eV, or −17 for Y 4d and S 3p. A shell may have gaps between its marks, so its centre is a mean and needn't be a level. Weight in a distant band can pull a mark far out, and the centre too.", "Densities of states are of both spins, and are converged to about 5%, except beside narrow peaks and in dips. Those at the Fermi level are averaged over about 0.1 eV, so beside a steep edge they take in its tail.", "The rest of the states lies in shells that aren't named, such as most elements' outer s, or in no orbital, as between the atoms. Most metals' empty p shells aren't projected on, so their neighbours' counts and shares take in part of that weight.", "The d shell of Y is wide enough to take in part of the neighbours' states, so its weight in the filled states and at the Fermi level can be too high.", "These states are calculated without spin–orbit coupling, which would split Pt 5d."], "structure": {"cell": {"a": 6.864, "b": 11.88, "c": 6.836, "beta": 109.67}, "sites": [["Y", "4i", 0.2482, 0, 0.7504], ["Y", "8j", 0.2469, 0.1659, 0.2463], ["Pt", "2a", 0, 0, 0], ["S", "2d", 0, 0.5, 0.5], ["S", "4g", 0, 0.3342, 0], ["S", "4h", 0, 0.1712, 0.5]], "relaxed_in": "r²SCAN", "starting_structure": "a calculated one from the Alexandria database"}, "values": {"filled_shells": {"Y 4d": {"electrons_per_atom": 2.1, "centre_eV": null, "lower_mark_eV": null, "upper_mark_eV": -0.3}, "Pt 5d": {"electrons_per_atom": 8.9, "centre_eV": -3.7, "lower_mark_eV": -4.5, "upper_mark_eV": -3.5}, "S 3p": {"electrons_per_atom": 4.7, "centre_eV": -5.19, "lower_mark_eV": -6.2, "upper_mark_eV": -4.1}}, "states_at_the_fermi_level_per_eV_per_atom": 0.27, "mean_states_per_eV_per_atom_in_ranges_from_the_fermi_level": {"−1.5 to 0 eV": 0.33, "−0.3 to 0 eV": 0.39, "0 to 0.3 eV": 0.35, "0 to 1.5 eV": 0.45}, "shares_at_the_fermi_level_percent": {"Y 4d": 77, "S 3p": 7, "Pt 5d": 2, "the rest": 14}, "states_at_the_fermi_level_per_eV_per_atom_of_its_element": {"Y 4d": 0.41, "Pt 5d": 0.066, "S 3p": 0.045}}, "ground_state": {"method": "r²SCAN", "program": "our DFT code", "energy_above_hull_meV_per_atom": 0, "magnetic_order": "none"}, "notes_on_the_results": {"notes": ["Part of Y 4d lies far down, among the s bands, which pull its lower mark down to −9.9 eV, and can pull its centre too, which comes out at −3.48 eV, so neither is given as a value.", "Within 1.5 eV of the Fermi level the density of states, per eV and atom and averaged over about 0.1 eV, is highest (0.67) at −0.35 eV. It stays above half of that from −0.93 to −0.12 eV. Unaveraged, it is under 0.002, as in a gap or a very light band, from about −3.28 to −1.08 eV."]}, "run_times": {"this_property": ["Our DFT code, r²SCAN single point with density of states (12 atoms, 6×6×6 k-mesh, 1,440-point k-mesh for the density of states): 42 s on 16 vCPUs (AMD EPYC)."]}}